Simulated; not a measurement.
{"formula": "Fe3Zn", "space_group": "Cmmm", "property": "altermagnetism and spin splitting", "method": {"name": "r²SCAN", "program": "dft", "known_error": "Its classing of a given order agreed with a second analysis for all 137 antiferromagnets in our tests, so it is as sure as the calculated order and structure."}, "notes": ["The remaining notes are on the crystal's structure and ground state.", "r²SCAN puts the magnetic metals Cr, Fe and Co too low in energy beside many of their compounds, so one that has been made can seem unstable, most of all where that element is among its competing phases.", "r²SCAN can give a metal moments that are too large, or that the real one lacks, and can choose the wrong order."], "caution": "The crystal's structure or ground state is in some doubt; see the notes after the results.", "structure": {"cell": {"a": 2.942, "b": 4.034, "c": 8.215}, "sites": [["Fe", "2a", 0, 0, 0], ["Fe", "4l", 0, 0.5, 0.2437], ["Zn", "2d", 0, 0, 0.5]], "relaxed_in": "r²SCAN", "starting_structure": "a calculated one from the Materials Project"}, "values": {"is_altermagnet": false, "largest_spin_moment_within_a_sphere_μB": 2.82}, "ground_state": {"method": "r²SCAN", "program": "dft", "energy_above_hull_meV_per_atom": 10, "magnetic_order": "antiferromagnetic", "kind_of_order_is_decided_in_this_method": false}, "notes_on_the_results": {"notes": ["In the calculated order, spins are parallel out to 4.09 Å, and opposed in all of the Fe2–Fe2 pairs at 4.21 Å and in none at 4.72 Å. An element's sites are numbered as they come in the structure. The real crystal's pattern can be another.", "It isn't an altermagnet, since a translation takes one spin's atoms to the other's, which makes the two spins' bands the same at every k-point. None of the orders that were searched is one.", "The remaining notes are on the crystal's structure and ground state.", "The magnetic order is undecided, since the lowest states are too close to rank with confidence."]}}